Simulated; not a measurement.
{"formula": "Ta5WMo4", "space_group": "P4/mmm", "property": "Bader charges", "method": {"name": "r²SCAN, with Bader's analysis of the density", "program": "our DFT code", "known_error": "In our tests on over 100 crystals, our DFT code's and VASP's mean charges of an element differed by 0.01 e in the median, and by about 0.3 e at most, in perchlorates, where our DFT code's match a calculation with all the electrons."}, "notes": ["Sites are numbered by element in the order of the structure's list, and are given only where an element's atoms differ by 0.05 e or more.", "A Bader charge is not an oxidation state: in a salt it's usually smaller, and in an alloy it also counts how the atoms share the space.", "Our own script averages the atoms' charges, and gives any maximum of the density on a bond between two like atoms of a non-metal or metalloid to those atoms.", "Electrons between the atoms, as in an electride, count as an atom's unless the density has a maximum there.", "The values leave out spin–orbit coupling."], "structure": {"cell": {"a": 3.216, "c": 16.114}, "sites": [["Ta", "1a", 0, 0, 0], ["Ta", "2g", 0, 0, 0.1996], ["Ta", "2g", 0, 0, 0.3992], ["W", "1d", 0.5, 0.5, 0.5], ["Mo", "2h", 0.5, 0.5, 0.0999], ["Mo", "2h", 0.5, 0.5, 0.2998]], "relaxed_in": "r²SCAN", "starting_structure": "a calculated one from the Alexandria database"}, "values": {"mean_charges_e": {"Ta": 0.59, "W": -0.73, "Mo": -0.56}, "charges_of_unlike_sites_e": {"Ta1": 0.56, "Ta2": 0.56, "Ta3": 0.63}, "mean_basin_volumes_Å3": {"Ta": 15.3, "W": 19.0, "Mo": 17.7}}, "ground_state": {"method": "r²SCAN", "program": "our DFT code", "energy_above_hull_meV_per_atom": 6, "magnetic_order": "none"}, "run_times": {"this_property": ["Our DFT code, r²SCAN single point with Bader charges (10 atoms, 512 k-points): 45 s on 4 vCPUs (AMD EPYC)."]}}